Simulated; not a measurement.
{"formula": "Ca3V10O25", "space_group": "P1", "property": "refractive index and optical absorption", "method": {"name": "r²SCAN+U by independent particles, moved to HSE06's gap, without excitons, local fields, phonons or spin–orbit coupling", "program": "dft", "known_error": "We have no test on magnets, and in our tests on 54 other crystals with direct gaps over 1.2 eV, it missed the refractive index measured below the gap by 3% on average."}, "notes": ["HSE06 can hold up moments and open a false gap in a compound that is really a metal, as many with one d electron or a mixed valence are.", "The onsets share the error of HSE06's gap. In our tests on seven magnetic oxides of Ti or V, HSE06's gap was 0.9 to 2.2 eV wider than the measured one.", "The remaining notes are on the crystal's structure and ground state.", "r²SCAN+U can choose the wrong magnetic order, or give one to a crystal that really has none.", "A U can give moments to a compound with one d electron that really has none, as it does the metal SrVO₃, and VO₂, whose ions really pair."], "caution": "Some of these results are doubtful; see the notes after them.", "values": {"refractive_index_at_long_wavelengths": 2.34, "electronic_permittivity": 5.49, "refractive_index_at_589_nm": 2.8, "refractive_index_at_589_nm_by_polarisation": {"nearly perpendicular to the ac plane": 2.05, "at 19° from c": 2.44, "at 17° from a": 3.66}, "birefringence_at_long_wavelengths": 0.274, "birefringence_at_589_nm": 1.602, "abbe_number": null, "onset_of_direct_absorption_at_1_per_μm_eV": 1.72, "onset_above_band_gap_eV": 0.0, "onset_of_direct_absorption_at_10_per_μm_eV": 1.8, "direct_absorption_at_589_nm_per_μm": 8.3, "efficiency_of_an_ideal_solar_cell_0.5_μm_thick_by_direct_absorption_percent": 28.0}, "structure": {"cell": {"a": 6.153, "b": 9.06, "c": 17.662, "alpha": 85.18, "beta": 87.86, "gamma": 78.31}, "sites": [["Ca", "1a", 0, 0, 0], ["Ca", "1a", 0.0647, 0.0142, 0.6962], ["Ca", "1a", 0.2379, 1.0208, 0.4987], ["Ca", "1a", 0.6296, -0.0147, 0.3941], ["Ca", "1a", 0.7915, -0.001, 0.203], ["Ca", "1a", 0.5301, 0.0034, 0.8423], ["V", "1a", 0.0689, 0.3481, 0.9048], ["V", "1a", 0.0729, 0.6636, 0.1253], ["V", "1a", 0.213, 0.3395, 0.3649], ["V", "1a", 0.1996, 0.6598, 0.5897], ["V", "1a", 0.2542, 0.3439, 0.7102], ["V", "1a", 0.2697, 0.6677, 0.9248], ["V", "1a", 0.4, 0.3438, 0.1642], ["V", "1a", 0.4121, 0.6602, 0.3875], ["V", "1a", 0.4563, 0.342, 0.5067], ["V", "1a", 0.4646, 0.6686, 0.7286], ["V", "1a", 0.6025, 0.3434, 0.9649], ["V", "1a", 0.6095, 0.663, 0.1845], ["V", "1a", 0.6635, 0.3508, 0.3026], ["V", "1a", 0.6561, 0.6649, 0.5278], ["V", "1a", 0.7865, 0.3443, 0.7685], ["V", "1a", 0.8005, 0.6665, 0.9839], ["V", "1a", 0.8658, 0.3433, 0.1027], ["V", "1a", 0.8798, 0.6424, 0.3272], ["V", "1a", 0.9892, 0.3589, 0.5661], ["V", "1a", 1.0015, 0.6615, 0.7882], ["O", "1a", 0.0425, 0.1642, 0.5828], ["O", "1a", 0.0803, 0.4056, 0.7989], ["O", "1a", 0.1676, 0.1637, 0.9123], ["O", "1a", 0.112, 0.6474, 1.0195], ["O", "1a", 0.1297, 0.4006, 0.1315], ["O", "1a", 0.1495, 0.6024, 0.3584], ["O", "1a", 0.1129, 0.8469, 0.5839], ["O", "1a", 0.1506, 0.3577, 0.4747], ["O", "1a", 0.1708, 0.6145, 0.6971], ["O", "1a", 0.2569, 0.8537, 0.9163], ["O", "1a", 0.2746, 0.1508, 0.3764], ["O", "1a", 0.2928, 0.3874, 0.602], ["O", "1a", 0.3081, 0.6346, 0.8199], ["O", "1a", 0.3255, 0.1601, 0.7365], ["O", "1a", 0.3333, 0.4078, 0.9346], ["O", "1a", 0.3325, 0.8455, 0.3886], ["O", "1a", 0.3595, 0.3708, 0.2676], ["O", "1a", 0.3425, 0.6094, 0.1545], ["O", "1a", 0.3759, 0.6101, 0.4973], ["O", "1a", 0.4121, 0.8552, 0.7326], ["O", "1a", 0.4554, 0.1613, 0.1697], ["O", "1a", 0.4919, 0.3932, 0.3973], ["O", "1a", 0.5203, 0.4035, 0.737], ["O", "1a", 0.5024, 0.6449, 0.6256], ["O", "1a", 0.5604, 0.6091, 0.9576], ["O", "1a", 0.5377, 0.157, 0.5053], ["O", "1a", 0.5436, 0.8452, 0.1762], ["O", "1a", 0.5602, 0.3688, 0.068], ["O", "1a", 0.5762, 0.6103, 0.2934], ["O", "1a", 0.5972, 0.8532, 0.5157], ["O", "1a", 0.6515, 0.1583, 0.961], ["O", "1a", 0.6938, 0.3946, 0.1932], ["O", "1a", 0.7176, 0.6418, 0.4196], ["O", "1a", 0.7184, 0.3998, 0.5365], ["O", "1a", 0.7474, 0.1624, 0.3092], ["O", "1a", 0.7317, 0.6083, 0.7585], ["O", "1a", 0.7592, 0.3766, 0.8721], ["O", "1a", 0.7384, 0.8511, 0.9639], ["O", "1a", 0.7781, 0.6189, 0.0888], ["O", "1a", 0.8291, 0.8365, 0.3125], ["O", "1a", 0.8046, 0.1574, 0.7795], ["O", "1a", 0.8972, 0.3889, 0.9959], ["O", "1a", 0.9191, 0.6341, 0.2152], ["O", "1a", 0.8999, 0.8468, 0.7808], ["O", "1a", 0.9236, 0.4152, 0.3319], ["O", "1a", 0.9377, 0.1565, 0.1084], ["O", "1a", 0.9456, 0.5868, 0.5622], ["O", "1a", 0.9496, 0.3594, 0.6791], ["O", "1a", 0.9809, 0.6142, 0.8974], ["O", "1a", 1.0214, 0.8523, 0.1174]], "relaxed_in": "r²SCAN+U (U = 1 eV on V)", "starting_structure": "a calculated one from the Materials Project"}, "ground_state": {"method": "r²SCAN+U", "program": "dft", "energy_above_hull_meV_per_atom": 56, "magnetic_order": "ferromagnetic", "kind_of_order_is_decided_in_this_method": false}, "notes_on_the_results": {"notes": ["Every transition is moved up by 1.13 eV, which makes the least direct gap 1.72 eV, as in HSE06. That is also its band gap.", "The transition across r²SCAN+U's least direct gap, at Γ, is forbidden or nearly so: its Kane energy 2|p|²/m is under 0.01 eV. No transition at that point up to 3.0 eV higher has a mean Kane energy of 1 eV. But absorption is strong just above that gap, so the transition across the least direct gap doesn't describe the edge.", "Some polarisation reaches 1 per μm at 1.72 eV, and at 1.81 eV all of them do, a spread of 0.09 eV. The first polarisation lies at 40° from c and the last at 28° from a, 73° apart.", "Up to 9 eV, the mean ε₂, smoothed by 0.1 eV, has peaks of 1.7 at 1.9 eV, 3.1 at 2.7 eV and 6.1 at 7.9 eV.", "Light of 589 nm lies above the direct gap, so the index there is the real part of a complex one, which we haven't tested and which can change fast with the wavelength. The mean index rises by 0.0522 from 656 to 486 nm, for an Abbe number of 34.0, which doesn't count, since the crystal absorbs at or near those wavelengths.", "Sunlight (AM1.5G) offers 22.0 mA/cm² above the band gap of 1.72 eV, of which a film 500 nm thick on a mirror, with no reflection at its front, absorbs 21.4. With only the radiative loss of a perfect absorber with that gap, a film's efficiency would be 28.0%. That is as uncertain as the absorption near the edge.", "The shift exceeds the gap that it corrects, so the strength of the absorption near the edge is uncertain. Where that absorption is strong, the index is uncertain too, even at long wavelengths. In a magnet one shift for all transitions is crude, and those within an ion's own shell, which colour many such crystals, are missing.", "The remaining notes are on the crystal's structure and ground state.", "The crystal's relaxation moved far from the starting structure.", "The magnetic order is undecided, since the lowest states are too close to rank with confidence."]}, "run_times": {"this_property": ["HSE06 single point with band energies (76 atoms, 6 k-points, bands at 2 k-points, spin-polarised): 6.6 min on 32 vCPUs (Intel Xeon).", "r²SCAN+U single point with independent-particle optics (76 atoms, 48 k-points, 342 empty bands, k·p interpolation between the k-points, spin-polarised): 74 min on 32 vCPUs (AMD EPYC).", "r²SCAN+U single point with independent-particle optics (76 atoms, 48 k-points, 1 k-point for the optics, 224 empty bands, spin-polarised): 53 min on 16 vCPUs (AMD EPYC).", "Together these used 57 vCPU-hours."]}}